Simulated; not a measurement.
{"formula": "TlSbS2", "space_group": "P-1", "property": "relaxed structure and ground state", "method": {"name": "r²SCAN", "program": "ABINIT 10.8.3", "in_general": "The crystal is relaxed with density functional theory in ABINIT, a plane-wave PAW code, using r²SCAN, a meta-GGA functional, with spin. DFT starts from a learned potential's guess (PET-MAD or PET-OMat) where that lies near the starting structure, and from the starting structure too where the guess goes far. A few collinear magnetic orders are tried wherever a moment survives, and the relaxation keeps the starting symmetry unless such an order lowers it. All this is at 0 K, for perfectly ordered crystals, without zero-point energy, spin–orbit coupling, a Hubbard U or long-range dispersion forces. ABINIT's PAW files are the JTH set, which was made with PBE.", "caveats": ["Spin–orbit coupling, which is left out, may narrow this gap. In our tests on 202 insulators with thallium, pooled over methods from PBE and r²SCAN to hybrids and G₀W₀, it took 0.15 eV off the gap in the median, and up to 1.0."]}, "structure": {"cell": {"a": 6.245, "b": 6.457, "c": 11.879, "alpha": 101.21, "beta": 97.33, "gamma": 104.07}, "sites": [["Tl", "2i", 0.0633, 0.3084, 0.1626], ["Tl", "2i", 0.4019, 0.718, 0.5857], ["Sb", "2i", 0.0954, 0.2081, 0.6561], ["Sb", "2i", 0.4739, 0.7913, 0.095], ["S", "2i", 0.0852, 0.1815, 0.406], ["S", "2i", 0.1278, 0.2051, 0.8795], ["S", "2i", 0.4858, 0.8161, 0.8631], ["S", "2i", 0.5059, 0.7874, 0.3258]], "relaxed_in": "r²SCAN", "starting_structure": "a measured one from the Crystallography Open Database", "before_relaxation": {"space_group": "P-1", "cell": {"a": 6.123, "b": 6.293, "c": 11.838, "alpha": 101.34, "beta": 98.39, "gamma": 103.21}, "sites": [["Tl", "2i", 0.0616, 0.3084, 0.1619], ["Tl", "2i", 0.3944, 0.7154, 0.582], ["Sb", "2i", 0.0961, 0.2163, 0.6583], ["Sb", "2i", 0.4641, 0.7844, 0.093], ["S", "2i", 0.088, 0.18, 0.4044], ["S", "2i", 0.132, 0.221, 0.8806], ["S", "2i", 0.485, 0.811, 0.8603], ["S", "2i", 0.499, 0.778, 0.3231]]}}, "values": {"volume_Å3_per_atom": 28.0, "density_g_per_cm3": 5.79, "formation_energy_eV_per_atom": -0.427, "band_gap_eV": 1.72, "least_direct_gap_eV": 1.74, "magnetic_order": "none"}, "measured": ["Measured at an unlisted temperature: a = 6.123 Å, b = 6.293 Å, c = 11.838 Å, α = 101.34°, β = 98.39° and γ = 103.21° (Rey et al., Acta Crystallographica C, 1983; COD 9007704). The relaxed volume is 5.0% larger. In the measured cell, the relaxed fractional coordinates put every atom within 0.10 Å of its measured place."], "notes_on_the_results": {"notes": ["Relaxed TlSbS₂: space group P-1, 16 atoms in the primitive cell, 28.00 Å³ per atom, 5.79 g/cm³", "Neighbours: Tl1 has 7 S at 3.15 to 3.72 Å. Tl2 has 6 S at 3.05 to 3.63 Å, 1 Sb at 3.69 Å and 1 Tl at 3.70 Å [1 more S at 3.77 Å]. Sb1 has 4 S at 2.41 to 2.93 Å and 1 Tl at 3.69 Å [SbS₄, with angles of 84 to 175°]. Sb2 has 4 S at 2.43 to 2.80 Å [SbS₄, with angles of 86 to 174°]. S1 has 2 Sb at 2.41 and 2.93 Å and 4 Tl at 3.09 to 3.63 Å. S2 and S4 have 2 Sb at 2.46 to 2.73 Å (92 to 94° apart) and 3 Tl at 3.05 to 3.72 Å. S3 has 2 Sb at 2.43 and 2.80 Å (94° apart) and 3 Tl (1 at 3.15, 1 at 3.18 and 1 at 3.29 Å). The shortest Sb–Sb distance is 3.73 Å.", "The strongest bonds, judged by their lengths, form layers, and the shortest contact between those is Tl–S at 3.62 Å.", "DFT ends in this structure both from the starting structure and from a learned potential's guess.", "Formation energy: −0.427 eV per atom, from hcp Tl (space group P6_3/mmc), rhombohedral Sb (space group R-3m) and orthorhombic S₈ (space group Fddd).", "Magnetism: no moments survive from a start with parallel spins.", "Band gap (r²SCAN): 1.72 eV, indirect, from a point near k = (−0.42, 0.13, 0.17) to a point near k = (0.42, −0.37, 0.25). At their nearest, the two edges' k-points lie 0.29 Å⁻¹ apart. The least direct gap is 1.74 eV, at a point near k = (−0.44, 0.15, 0.18). Spin–orbit coupling, which is left out, may narrow this gap. In our tests on 202 insulators with thallium, pooled over methods from PBE and r²SCAN to hybrids and G₀W₀, it took 0.15 eV off the gap in the median, and up to 1.0. Here k is in the reciprocal axes of the conventional cell."]}, "run_times": {"this_calculation": ["ABINIT, r²SCAN single point, 2 runs (16 atoms, 18 k-points, spin-polarised, light settings): 8.6 to 8.8 min each on 16 vCPUs (AMD EPYC).", "The learned potential PET-OMat, finite-difference Hessian to precondition DFT's relaxation, 3 runs (16 atoms): 11 to 14 s each on 4 vCPUs (AMD EPYC), summing to 37 s.", "ABINIT, r²SCAN relaxation, 3 runs (16 atoms): from 16 min (8 k-points, 5 steps) to 38 min (48 k-points, 3 steps) on 16 vCPUs (AMD EPYC), summing to 82 min.", "ABINIT, r²SCAN single point with band energies (16 atoms, 24 k-points, bands at 288 k-points): 48 min on 16 vCPUs (AMD EPYC).", "Together these used 39 vCPU-hours."]}}